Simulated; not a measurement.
{"formula": "Ba2AgO2F2", "space_group": "I4/mmm", "property": "Bader charges", "method": {"name": "r²SCAN, with Bader's analysis of the density", "program": "our DFT code", "known_error": "In our tests on over 100 crystals, our DFT code's and VASP's mean charges of an element differed by 0.01 e in the median, and by about 0.3 e at most, in perchlorates, where our DFT code's match a calculation with all the electrons."}, "notes": ["A Bader charge is not an oxidation state: in a salt it's usually smaller, and in an alloy it also counts how the atoms share the space.", "Our own script averages the atoms' charges, and gives any maximum of the density on a bond between two like atoms of a non-metal or metalloid to those atoms.", "Electrons between the atoms, as in an electride, count as an atom's unless the density has a maximum there."], "caution": "The crystal's structure or ground state is in some doubt; see the notes after the results.", "structure": {"cell": {"a": 4.294, "c": 13.651}, "sites": [["Ag", "2a", 0, 0, 0], ["Ba", "4e", 0, 0, 0.3651], ["O", "4c", 0, 0.5, 0], ["F", "4d", 0, 0.5, 0.25]], "relaxed_in": "r²SCAN", "starting_structure": "a calculated one, made by putting other elements into a structure from the Materials Project or the Crystallography Open Database and relaxing it with the learned potential PET-OMat"}, "values": {"mean_charges_e": {"Ag": 0.8, "Ba": 1.63, "O": -1.18, "F": -0.86}, "mean_basin_volumes_Å3": {"Ag": 20.1, "Ba": 23.3, "O": 13.6, "F": 16.0}}, "ground_state": {"method": "r²SCAN", "program": "our DFT code", "energy_above_hull_meV_per_atom": 10, "magnetic_order": "none"}, "notes_on_the_results": {"notes": ["The remaining notes are on the crystal's structure and ground state.", "By the formula's charges, there are holes on its Ag or its anions, which r²SCAN may spread too far. So the real crystal may have moments or a gap, as most other salts with such holes do in our calculations."]}, "run_times": {"this_property": ["Our DFT code, r²SCAN single point with Bader charges (7 atoms, 800 k-points): 13 s on 4 vCPUs (AMD EPYC)."]}}